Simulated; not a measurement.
{"formula": "Li2CdGeO4", "space_group": "Pmn2_1", "property": "lattice thermal conductivity", "of": {"temperature_K": 300}, "method": {"name": "the phonons' Boltzmann equation with three-phonon, four-phonon and isotope scattering, and wave-like tunnelling between branches, on forces from r²SCAN", "program": "The DFT code, phono3py 4.13 and FourPhonon 1.3, with our own scripts for the force constants", "known_error": "In our test of r²SCAN near 300 K on 44 crystals that are bonded in three dimensions, it lay typically 13% above single crystals' measured values and 50% above polycrystals', and one in ten was off by a factor of 2."}, "notes": ["The conductivity is a mean over directions, for the perfect lattice as it is at 0 K, whether or not that survives to this temperature.", "The force constants were fitted to the forces in 86 randomly displaced supercells, with Born charges found by perturbation theory with r²SCAN.", "The strongest bonds set the cubic forces' share, which says little of a loosely held atom.", "The carriers' medians are weighted by the heat that each mode carries, and that of the free path needn't be the product of the other two. These medians follow whichever modes still carry the heat, so more scattering can raise them.", "The carriers' speed along a direction is only its part that way, and the figures that name no direction are of the mean.", "Branches are counted from the lowest at each wavevector.", "The phonons' mesh has 441 wavevectors, and a listed mode's share of the heat is that of all its equivalent wavevectors together. The modes nearest Γ also stand for the longer waves that the mesh misses, so their shares, and those of the lowest frequencies, depend on the mesh.", "Tunnelling between branches is in the conductivity, and is left out of the shares of the heat and of the medians.", "An element's sites are numbered in the order in which the structure lists them.", "Wavevectors q are in the reciprocal axes of the conventional cell.", "The remaining notes are on the crystal's structure and ground state.", "The gap in r²SCAN is typically 20 to 30% too narrow, by our tests."], "values": {"conductivity_W_per_m_K": 7.0, "conductivity_by_axis_W_per_m_K": {"a": 10, "b": 4.3, "c": 6.5}, "isotopically_pure_conductivity_W_per_m_K": 7.2, "conductivity_in_100_nm_grains_W_per_m_K": 4.2, "conductivity_by_axis_within_one_100_nm_grain_W_per_m_K": {"a": 6.5, "b": 2.4, "c": 3.6}, "frequency_below_which_heat_is_carried_in_100_nm_grains_cm-1": {"50%": 67, "90%": 240}, "percent_of_heat_by_the_lowest_three_branches_in_100_nm_grains": 56, "lattice_thermal_diffusivity_mm2_per_s": 2.7, "isochoric_heat_capacity_MJ_per_m3_K": 2.64, "heat_carriers": {"median_free_path_nm": 62, "median_speed_km_per_s": 2.5, "median_lifetime_ps": 23, "percent_of_heat_capacity_that_carries_half_the_heat": 0.66}, "heat_carriers_along_the_best_direction": {"median_speed_km_per_s": 2.2, "median_lifetime_ps": 16, "percent_of_heat_capacity_that_carries_half_the_heat": 0.65}, "heat_carriers_along_the_worst_direction": {"median_speed_km_per_s": 1.9, "median_lifetime_ps": 25, "percent_of_heat_capacity_that_carries_half_the_heat": 0.18}, "frequency_below_which_heat_is_carried_cm-1": {"50%": 50, "90%": 171}, "percent_of_heat_by_frequency_cm-1": {"0 to 50": 50, "50 to 100": 30, "100 to 150": 8, "150 to 200": 3, "200 to 250": 3, "250 to 300": 2, "over 300": 3}, "percent_of_heat_by_branch": {"1": 25, "2": 28, "3": 19, "4": 2, "5": 8, "6": 5, "7 to 48": 13}, "modes_that_carry_the_most_heat": [{"branch": 3, "at": "q = (1/7, 0, 0)", "equivalent_wavevectors": 2, "frequency_cm-1": 43, "speed_km_per_s": 5.8, "lifetime_ps": 54, "percent_of_heat": 4.6}, {"branch": 3, "at": "q = (1/7, 0, 1/9)", "equivalent_wavevectors": 4, "frequency_cm-1": 56, "speed_km_per_s": 5.3, "lifetime_ps": 26, "percent_of_heat": 3.3}, {"branch": 2, "at": "q = (0, 0, 1/9)", "equivalent_wavevectors": 2, "frequency_cm-1": 20, "speed_km_per_s": 2.7, "lifetime_ps": 160, "percent_of_heat": 2.9}, {"branch": 2, "at": "q = (1/7, 1/7, 1/9)", "equivalent_wavevectors": 8, "frequency_cm-1": 35, "speed_km_per_s": 2.7, "lifetime_ps": 43, "percent_of_heat": 2.8}, {"branch": 1, "at": "q = (1/7, 0, 0)", "equivalent_wavevectors": 2, "frequency_cm-1": 21, "speed_km_per_s": 2.9, "lifetime_ps": 130, "percent_of_heat": 2.7}, {"branch": 2, "at": "q = (0, 1/7, 0)", "equivalent_wavevectors": 2, "frequency_cm-1": 28, "speed_km_per_s": 3.0, "lifetime_ps": 89, "percent_of_heat": 2.5}, {"branch": 2, "at": "q = (1/7, 0, 1/9)", "equivalent_wavevectors": 4, "frequency_cm-1": 30, "speed_km_per_s": 3.5, "lifetime_ps": 45, "percent_of_heat": 2.4}, {"branch": 3, "at": "q = (0, 0, 1/9)", "equivalent_wavevectors": 2, "frequency_cm-1": 42, "speed_km_per_s": 5.3, "lifetime_ps": 34, "percent_of_heat": 2.4}], "heat_capacity_weighted_anharmonic_linewidth_percent_of_frequency": 1.7, "cubic_forces_at_classical_thermal_displacements_percent_of_harmonic": 18, "four_phonon_percent_of_heat_carrying_phonons_scattering": 6, "tunnelling_percent_of_conductivity": 4}, "structure": {"cell": {"a": 6.656, "b": 5.436, "c": 5.13}, "sites": [["Li", "4b", 0.25, 0.1705, 0], ["Cd", "2a", 0, 0.6834, 0.0039], ["Ge", "2a", 0, 0.3143, 0.4935], ["O", "2a", 0, 0.2957, 0.1507], ["O", "2a", 0, 0.6315, 0.5733], ["O", "4b", 0.2124, 0.1649, 0.6222]], "relaxed_in": "r²SCAN", "starting_structure": "a measured one from the Crystallography Open Database"}, "ground_state": {"method": "r²SCAN", "program": "dft", "energy_above_hull_meV_per_atom": 0, "magnetic_order": "none"}, "notes_on_the_results": {"notes": ["The conductivity would be 7% higher without four-phonon scattering, and unchanged in the relaxation-time approximation.", "Our own correction for the longest sound waves, which phono3py's mesh samples poorly, gives 16% of the conductivity.", "The grains' walls are taken to scatter every phonon. The conductivity in grains includes 0.26 W/(m K) of tunnelling, which was calculated again with the walls' scattering added to the modes' widths. The values by axis within one grain include tunnelling.", "Tunnelling isn't calculated again for the mean values without four-phonon scattering and with one isotope of each element, but is held at 0.27 W/(m K).", "By the fitted force constants, the lowest optical mode at Γ is 72 cm⁻¹, moving the atoms mostly along a, with 73% of its kinetic energy on Cd, 14% on Ge and 13% on O (13% on O3); and the lowest mode of the waves that double the cell, at q = (0, 1/2, 0), is 56 cm⁻¹, moving the atoms mostly along c, with 62% of its kinetic energy on Cd, 20% on Ge and 16% on O. A mode can be low because its atoms are heavy, so these shares needn't show which atom is held most loosely.", "A separate calculation of its harmonic spectrum, by frozen waves, found no imaginary mode at its own wavevectors."]}, "run_times": {"this_property": ["Drawing of randomly displaced supercells: 3 s on 4 vCPUs (AMD EPYC).", "r²SCAN single point, 87 runs: from 8 s (48 atoms, 6 k-points) to 2.6 min (80 atoms, 2×2×2 k-mesh) on 4 vCPUs, summing to 46 min.", "r²SCAN single point, 3 runs (80 atoms): from 9 s (6 k-points) to 17 s (8 k-points) on 16 vCPUs (AMD EPYC), summing to 38 s.", "r²SCAN DFPT permittivity and Born charges with their ground state (16 atoms, 54 k-points, further k-points of its own for the field's response): 42 s on 4 vCPUs (Intel Xeon 6975P-C).", "phono3py and FourPhonon, phonon Boltzmann transport with three-phonon scattering and randomly sampled four-phonon processes, after a fit of force constants to given forces (16 atoms, 441 three-phonon q-points): 3.3 min on 16 vCPUs (AMD EPYC).", "Together these used 4.2 vCPU-hours."]}}